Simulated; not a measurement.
{"property": "formation energy and charge levels of a defect in a 2D semiconductor or insulator", "host": "monolayer WSe₂ (2H)", "formula": "WSe2", "defect": "Bi on a site of W", "symbol": "Bi_W", "series": ["Atoms on a site of W, in monolayer WSe₂, with what is put in changing", "Monolayers with Bi on the site of a cation, with the host changing"], "method": "Plane-wave PAW DFT in our DFT code, on a free-standing monolayer that repeats only in its plane, with no symmetry and no vibrations. r²SCAN+rVV10 made 70 rough relaxations in a cell of 48 sites at one k-point, from different sites, remade bonds, random moves and net spins, and from the lowest neutral shapes among 120 relaxations in the learned potential PET-MAD and in another. r²SCAN+rVV10 relaxed the lowest few at each charge in the main cell of 108 sites at Γ, and HSE06, which has no dispersion here, relaxed the lowest few of those, and each charge's shape at the next. r²SCAN+rVV10 also tried HSE06's lowest. rev-vdW-DF2 relaxed only r²SCAN+rVV10's lowest, or failing that HSE06's. Each of these three functionals has its own lattice, which is held. Forces were brought under 0.025 eV/Å. The charges from −2 to +2 were tried. The screened hybrid is a single point on HSE06's structure. It is r²SCAN with a share of exact exchange that follows the sheet's calculated screening, from 6% at short range to 100% at long range. Spin–orbit coupling is only in the values that name it, which are single points with any moment along the normal. Each listed charge's lowest state in the main cell was tested by our DFT code's search for lower electronic states. A charged cell is corrected to a lone defect by our own form of the dielectric-slab correction (after Komsa and others, Phys. Rev. X 4, 031044), with r²SCAN+rVV10's static polarisabilities and the far atoms' potentials.", "lab_check_and_known_error": "This kind missed its lab check for levels, sites and ionisation energies, and passed it for the type of doping. The levels were measured by tunnelling in Mo and W dichalcogenides on substrates, while these sheets are free, and are themselves uncertain by 0.1 to 0.35 eV. With spin–orbit shifts added, HSE06's one-electron levels missed 21 measured depths by 0.30 eV on average (14% of the gap, against a mark of 10%), mostly by being shallower, and ordered 87% of clearly different pairs rightly. Its charge transition levels missed 12 by 0.29 eV (15%), the screened hybrid's by 0.27 (14%), and both ordered only 55% rightly. HSE06 had the measured type of doping in 24 of 26 cases, and the site, shape or spin in 10 of 14, some of them measured on thicker crystals, and two hosts' ionisation energies missed by 3% on average. Before doubtful measurements were set aside those were 25 of 29, 10 of 15 and, for three hosts, 6%. No formation energy was checked against a measurement. In r²SCAN+rVV10, and mostly in Mo and W dichalcogenides, a cell about twice as large moved formation energies and levels by 0.02 eV on average (under 1% of the mean energy or gap), though a shallow carrier's can move by 0.2. In that functional VASP repeated 49 formation energies to 0.02 eV on average (0.7% of their mean size), and 99 levels to under 0.01 eV (0.3% of the gap). In 59 cases from across this kind, a search with three times the starts found an HSE06 state that was over 0.1 eV lower (4% of a typical gap) at 10 of 195 charges, by up to 0.85 eV, though at none in a Mo or W dichalcogenide.", "definitions": "A defect counts as named while its guests stay near their sites and no other atom leaves its own by most of a bond. Other defects of the same atoms, such as swaps, weren't searched in full. Charge transition levels are thermodynamic, between the lowest shapes and spins found at each charge, and include the weakly screened energy of charging a sheet in vacuum. Of the band gaps, only the screened hybrid's and G₀W₀'s have that energy too, so a level just beyond another method's edge (a negative depth) can be inside a free sheet's gap. The screened hybrid's depths can be a few tenths of an eV too large, as its gap is mostly wider than G₀W₀'s and lacks spin–orbit coupling. A substrate or a dielectric would narrow the gap, and make donors and acceptors shallower. A carrier spreads over the cell if its mean weight on the outer half of the atoms is over 60% of that on all. A charge that is only such a carrier isn't counted, and a method that doesn't hold a charge has no value for its levels. A defect that is positive at mid-gap acts as a donor, and one that is negative as an acceptor, while a neutral one may still be a deep trap. There two charges are given where a level lies within 0.1 eV, and a neutral defect's spread carrier counts as given up. The screening length is 2π times the in-plane polarisability. One-electron levels are Kohn–Sham eigenvalues above that method's valence band, aligned by the far atoms with no charge correction. They're among the ten bands on either side of the last filled one, less those that spread over the cell. Without spin or spin–orbit coupling each holds two electrons. HSE06's solid reservoirs have r²SCAN+rVV10's cells, which are scaled to its own minimum unless they hold layers, chains or molecules. In a limit that is rich in one of the host's elements, the monolayer sets the other's, and no further compound is considered. A method in which the monolayer is unstable against its elements has no such limits. Heights count from the bent sheet, and nearest atoms are in Å from the defect's middle, with z along the normal. Moments are Hirshfeld's. A small v is a vacancy.", "notes": ["Bi_W(+1) has another spin within 0.05 eV in HSE06, so its spin is undecided.", "Bi_W(+1) ended with other moments in r²SCAN+rVV10 with spin–orbit coupling than it started with.", "Bi_W(-1) has opposed moments in HSE06, which favours them, so it may be a broken-symmetry stand-in for the true spin state. Its largest moment is 0.3 μB there, and 0.0 in r²SCAN+rVV10.", "Bi_W(-1) has its Bi 0.02 Å from the site in r²SCAN+rVV10, from which rev-vdW-DF2 starts, against HSE06's 0.12.", "In r²SCAN+rVV10 the level to the charge +2 lies well inside the valence band, and isn't listed."], "host_values": {"lattice_constants_Å": {"HSE06": [3.287], "r²SCAN+rVV10": [3.299], "rev-vdW-DF2": [3.304]}, "bonds_in_HSE06_Å": {"W–Se": [2.52]}, "band_gap_eV": {"HSE06": 2.08, "screened hybrid": 2.58, "r²SCAN+rVV10": 1.7, "rev-vdW-DF2": 1.6, "r²SCAN+rVV10 with spin–orbit coupling": 1.41, "G₀W₀ from r²SCAN, on HSE06's structure": 2.35}, "valence_band_from_the_vacuum_eV": {"HSE06": -5.47, "screened hybrid": -5.77, "r²SCAN+rVV10": -5.34, "rev-vdW-DF2": -5.31, "r²SCAN+rVV10 with spin–orbit coupling": -5.09}, "static_screening_length_in_r²SCAN+rVV10_Å": 44.1, "formation_energy_eV_per_formula_unit": {"HSE06": -1.94, "r²SCAN+rVV10": -1.62, "rev-vdW-DF2": -1.48}}, "formation_energy_when_neutral_eV": {"from solid Bi (R-3m) and bcc W": {"HSE06": 5.46, "r²SCAN+rVV10": 5.01, "rev-vdW-DF2": 4.81}, "on the two limits": "They are lower bounds, since a guest's own compounds with the host's elements may form first, which can raise them by several eV.", "W-rich, with Bi from solid Bi (R-3m)": {"HSE06": 5.46, "r²SCAN+rVV10": 5.01, "rev-vdW-DF2": 4.81}, "Se-rich, with Bi from solid Bi (R-3m)": {"HSE06": 3.52, "r²SCAN+rVV10": 3.38, "rev-vdW-DF2": 3.33}}, "charge_with_the_Fermi_level_at_mid_gap": {"HSE06": "0 or -1", "screened hybrid": "0 or -1", "r²SCAN+rVV10": "0 or -1", "rev-vdW-DF2": "0 or -1"}, "charges_stable_within_the_gap": {"HSE06": [1, 0, -1], "screened hybrid": [1, 0, -1, -2]}, "charge_transition_levels": [{"transition": "(+1/0)", "from_the_vacuum_eV": {"HSE06": -5.32, "screened hybrid": -5.34, "r²SCAN+rVV10": -5.33, "rev-vdW-DF2": -5.37, "r²SCAN+rVV10 with spin–orbit coupling": -5.23}, "above_the_valence_band_eV": {"HSE06": 0.15, "screened hybrid": 0.43, "r²SCAN+rVV10": 0.02, "rev-vdW-DF2": -0.05, "r²SCAN+rVV10 with spin–orbit coupling": -0.14}, "below_the_conduction_band_eV": {"HSE06": 1.92, "screened hybrid": 2.15, "r²SCAN+rVV10": 1.68, "rev-vdW-DF2": 1.65, "r²SCAN+rVV10 with spin–orbit coupling": 1.55}}, {"transition": "(0/-1)", "from_the_vacuum_eV": {"HSE06": -4.42, "screened hybrid": -4.45, "r²SCAN+rVV10": -4.47, "rev-vdW-DF2": -4.55, "r²SCAN+rVV10 with spin–orbit coupling": -4.4}, "above_the_valence_band_eV": {"HSE06": 1.05, "screened hybrid": 1.32, "r²SCAN+rVV10": 0.87, "rev-vdW-DF2": 0.77, "r²SCAN+rVV10 with spin–orbit coupling": 0.69}, "below_the_conduction_band_eV": {"HSE06": 1.02, "screened hybrid": 1.26, "r²SCAN+rVV10": 0.83, "rev-vdW-DF2": 0.83, "r²SCAN+rVV10 with spin–orbit coupling": 0.73}}, {"transition": "(-1/-2)", "from_the_vacuum_eV": {"HSE06": -3.4, "screened hybrid": -3.42, "r²SCAN+rVV10": -3.4, "rev-vdW-DF2": -3.44, "r²SCAN+rVV10 with spin–orbit coupling": -3.37}, "above_the_valence_band_eV": {"HSE06": 2.08, "screened hybrid": 2.35, "r²SCAN+rVV10": 1.95, "rev-vdW-DF2": 1.87, "r²SCAN+rVV10 with spin–orbit coupling": 1.72}, "below_the_conduction_band_eV": {"HSE06": 0.0, "screened hybrid": 0.23, "r²SCAN+rVV10": -0.25, "rev-vdW-DF2": -0.27, "r²SCAN+rVV10 with spin–orbit coupling": -0.3}}], "agreement_of_the_methods": "HSE06, r²SCAN+rVV10 and rev-vdW-DF2 agree on the sign of the formation energy from the elements, and span 0.65 eV, or 12% of the largest. HSE06, screened hybrid, r²SCAN+rVV10 and rev-vdW-DF2 agree on its charge at mid-gap, though a level lies close to there. From the vacuum, the 4 functionals' (+1/0) levels span 0.05 eV, or 2% of HSE06's gap. From the vacuum, the 4 functionals' (0/-1) levels span 0.13 eV, or 6% of HSE06's gap. From the vacuum, the 4 functionals' (-1/-2) levels span 0.04 eV, or 2% of HSE06's gap.", "states": [{"charge": 1, "method": "HSE06", "net_spin_μB": 2, "structure": "One Bi lies on a site of W, with 6 Se at 2.76 Å and 6 W at 3.46 Å.", "largest_moments_μB": ["W 0.27", "W 0.27", "W 0.27", "W 0.26", "W 0.26", "W 0.26"], "Bader_charges_e": ["Bi +1.13"], "one_electron_levels_in_the_gap_eV": {"HSE06": ["0.09 (×2): up, filled, 66% on W, 32% on Se", "0.78: up, empty, 63% on Se, 30% on W, 6% on Bi", "1.54: up, empty, 72% on W, 27% on Se", "2.02 (×2): up, empty, 55% on W, 43% on Se", "0.73 (×2): down, empty, 61% on W, 36% on Se", "1.20: down, empty, 49% on Se, 47% on W"], "r²SCAN+rVV10 with spin–orbit coupling": ["0.21 (×2): empty", "0.51 (×2): empty", "1.25 (×2): empty"]}, "charge_correction_eV": 0.74, "nearest_atoms": ["Bi 0.00 0.00 0.00", "Se -1.90 -1.09 -1.68", "Se -1.90 -1.09 1.68", "Se -0.01 2.19 1.69", "Se 1.89 -1.10 1.69", "Se 1.89 -1.10 -1.69", "Se -0.01 2.19 -1.69", "W 3.46 -0.06 0.00", "W 1.67 3.03 0.00", "W 1.78 -2.97 0.00", "W -3.47 -0.06 0.00", "W -1.79 -2.97 0.00", "W -1.68 3.03 0.00"], "next_states_found": [{"higher_by_eV": {"HSE06": 0.04}, "net_spin_μB": 0, "structure": "One Bi lies 0.06 Å sideways from a site of W, with 6 Se at 2.75 (×2) and 2.77 (×4) Å and 6 W at 3.40, 3.42 (×2), 3.47 and 3.52 (×2) Å. Its moments are opposed (a broken-symmetry state), so this isn't a true gap between multiplets."}, {"higher_by_eV": {"HSE06": 0.08}, "net_spin_μB": 0, "structure": "One Bi lies 0.20 Å sideways from a site of W, with 6 Se at 2.73 (×4) and 2.89 (×2) Å and 6 W at 3.24 (×2), 3.48 (×2) and 3.66 (×2) Å."}]}, {"charge": 0, "method": "HSE06", "net_spin_μB": 1, "structure": "One Bi lies 0.17 Å sideways from a site of W, with 6 Se at 2.73 (×4) and 2.85 (×2) Å and 6 W at 3.27 (×2), 3.47 (×2) and 3.61 (×2) Å.", "largest_moments_μB": ["W 0.31", "W 0.31", "W 0.14", "W 0.14"], "Bader_charges_e": ["Bi +1.11"], "one_electron_levels_in_the_gap_eV": {"HSE06": ["0.22 (×2): up, filled, 64% on W, 34% on Se", "0.98: up, empty, 60% on Se, 35% on W, 5% on Bi", "1.77: up, empty, 69% on W, 30% on Se", "0.22: down, filled, 60% on W, 36% on Se", "0.93: down, empty, 62% on W, 36% on Se", "1.24: down, empty, 50% on Se, 47% on W"], "r²SCAN+rVV10 with spin–orbit coupling": ["0.02: filled", "0.16: filled", "0.39: empty", "0.51: empty", "0.66: empty", "1.22: empty"]}, "nearest_atoms": ["Bi 0.00 0.00 0.00", "Se 2.01 -1.16 -1.66", "Se 2.01 -1.16 1.66", "Se 0.18 2.12 1.72", "Se 0.18 2.12 -1.71", "Se -1.75 -1.22 1.72", "Se -1.75 -1.21 -1.71", "W -1.56 2.88 0.00", "W -3.27 -0.09 0.00", "W 1.94 -3.04 0.00", "W 3.60 -0.16 0.00", "W 1.81 2.96 0.00", "W -1.66 -3.05 0.00"], "next_states_found": [{"higher_by_eV": {"HSE06": 0.12}, "net_spin_μB": 3, "structure": "One Bi lies on a site of W, with 6 Se at 2.79 Å and 6 W at 3.44 Å."}]}, {"charge": -1, "method": "HSE06", "net_spin_μB": 0, "structure": "One Bi lies 0.12 Å sideways from a site of W, with 6 Se at 2.75 (×4) and 2.82 (×2) Å and 6 W at 3.31 (×2), 3.45 (×2) and 3.54 (×2) Å.", "largest_moments_μB": ["W 0.26", "W -0.26", "W -0.17", "W 0.17", "W -0.07", "W 0.07", "Se -0.07"], "Bader_charges_e": ["Bi +1.14"], "one_electron_levels_in_the_gap_eV": {"HSE06": ["0.03: up, filled, 53% on W, 41% on Se, 6% on Bi", "0.41: up, filled, 60% on W, 37% on Se", "0.49: up, filled, 54% on W, 43% on Se", "1.25: up, empty, 51% on Se, 45% on W", "0.03: down, filled, 53% on W, 41% on Se, 6% on Bi", "0.40: down, filled, 60% on W, 37% on Se", "0.49: down, filled, 53% on W, 43% on Se", "1.26: down, empty, 50% on Se, 46% on W"], "r²SCAN+rVV10 with spin–orbit coupling": ["0.12 (×2): filled", "0.35 (×2): filled", "0.67 (×2): empty"]}, "charge_correction_eV": 0.74, "nearest_atoms": ["Bi 0.00 0.00 -0.01", "Se 0.00 2.27 1.67", "Se 0.00 2.27 -1.68", "Se 1.92 -0.96 -1.73", "Se -1.92 -0.96 -1.73", "Se 1.91 -0.96 1.72", "Se -1.92 -0.96 1.72", "W 1.73 -2.83 0.00", "W -1.73 -2.83 0.00", "W -1.67 3.13 0.00", "W 1.67 3.13 0.00", "W 3.45 0.06 0.00", "W -3.45 0.06 0.00"], "next_states_found": [{"higher_by_eV": {"HSE06": 0.11}, "net_spin_μB": 2, "structure": "One Bi lies 0.13 Å sideways from a site of W, with 6 Se at 2.76 (×4) and 2.86 (×2) Å and 6 W at 3.29 (×2), 3.44 (×2) and 3.55 (×2) Å."}]}, {"charge": -2, "method": "HSE06", "net_spin_μB": 1, "structure": "One Bi lies 0.12 Å sideways from a site of W, with 6 Se at 2.74 (×2) and 2.81 (×4) Å and 6 W at 3.30, 3.32, 3.40, 3.43 and 3.54 (×2) Å.", "largest_moments_μB": ["W 0.26", "W 0.23", "Se 0.08", "Se 0.08", "W 0.08", "Se 0.08", "Se 0.08"], "Bader_charges_e": ["Bi +1.15"], "one_electron_levels_in_the_gap_eV": {"HSE06": ["0.14: up, filled, 53% on W, 41% on Se, 6% on Bi", "0.50: up, filled, 59% on W, 38% on Se", "0.53: up, filled, 59% on W, 38% on Se", "0.86: up, filled, 58% on Se, 37% on W, 5% on Bi", "0.26: down, filled, 50% on W, 43% on Se, 7% on Bi", "0.63: down, filled, 57% on W, 39% on Se", "0.72: down, filled, 53% on W, 43% on Se", "1.46: down, empty, 50% on Se, 47% on W"], "r²SCAN+rVV10 with spin–orbit coupling": ["0.02: filled", "0.21: filled", "0.35: filled", "0.41: filled", "0.54: filled", "0.65: filled", "0.89: empty"]}, "charge_correction_eV": 3.03, "nearest_atoms": ["Bi 0.00 0.00 0.00", "Se 1.81 -1.03 1.79", "Se 1.81 -1.03 -1.79", "Se -0.11 2.22 1.72", "Se -0.11 2.22 -1.72", "Se -1.98 -0.99 1.73", "Se -1.98 -0.99 -1.73", "W 1.63 -2.87 0.00", "W 3.32 0.04 0.00", "W -1.82 -2.87 0.00", "W 1.59 3.04 0.00", "W -1.76 3.08 0.00", "W -3.53 0.01 0.00"]}], "run_times": ["r²SCAN+rVV10 single point in our DFT code (48 atoms): 18 s on 4 vCPUs (AMD EPYC).", "r²SCAN+rVV10 rough relaxations of the search, up to eight in turn, in our DFT code, 17 runs (48 atoms): 94 to 2,729 s each on 4 vCPUs (AMD EPYC, Intel Xeon).", "relaxations with a learned potential, and not DFT (48 atoms): 10 s on one shared H100.", "relaxations with the learned potential PET-MAD, and not DFT (48 atoms): 69 s on 16 vCPUs (Intel Xeon).", "r²SCAN+rVV10 single point in our DFT code, 6 runs (108 atoms): 36 to 326 s each on 16 vCPUs (AMD EPYC, Intel Xeon).", "r²SCAN+rVV10 relaxation in our DFT code, 10 runs (108 atoms): 126 to 692 s each on 16 vCPUs (AMD EPYC, AMD EPYC 9R45, Intel Xeon, Intel Xeon 6975P-C, Intel Xeon Platinum 8488C).", "HSE06 single point in our DFT code (108 atoms): 14 s on one H200.", "HSE06 relaxation in our DFT code, 10 runs (108 atoms): 212 to 1,861 s each on 16 vCPUs (AMD EPYC, AMD EPYC 9755, Intel Xeon).", "HSE06 relaxation in our DFT code, 2 runs (108 atoms): 24 to 42 s each on one H100.", "HSE06 search for a lower electronic state in our DFT code, 4 runs (108 atoms): 44 to 61 s each on one H100.", "r²SCAN+rVV10 search for a lower electronic state in our DFT code, 5 runs (108 atoms): 313 to 1,229 s each on 16 vCPUs (AMD EPYC, Intel Xeon).", "screened hybrid single point in our DFT code (108 atoms): 24 s on one H100.", "screened hybrid single point with a search for a lower electronic state in our DFT code, 4 runs (108 atoms): 99 to 170 s each on one H100.", "rev-vdW-DF2 single point in our DFT code (108 atoms): 27 s on 16 vCPUs (AMD EPYC).", "rev-vdW-DF2 relaxation with a search for a lower electronic state in our DFT code, 4 runs (108 atoms): 130 to 200 s each on 16 vCPUs (AMD EPYC, Intel Xeon).", "r²SCAN+rVV10 spin–orbit single point in our DFT code (108 atoms): 14 s on one H100.", "r²SCAN+rVV10 spin–orbit single point with a search for a lower electronic state in our DFT code, 4 runs (108 atoms): 20 to 159 s each on one H100."]}